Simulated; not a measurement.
{"material": "amorphous Si₈₆Mg₁₄ oxynitride with 20% N", "nominal_atomic_percent": {"Mg": 5.2, "N": 12.57, "O": 50.27, "Si": 31.96}, "how_its_cells_were_made": "The learned potential PET-MAD-S 1.6 cooled 6 melts of about 98 atoms (starting temperature 3500 to 4400 K) at 77 to 97 K/ps, with its pressure corrected to DFT's, to 45% of their starting temperature, and then to 300 K in a few ps. VASP, in r²SCAN+rVV10 without spin, then relaxed each glass's atoms and volume at 0 K. Springs kept the hot anions from pairing. So fast a quench leaves more disorder than a real glass has, and the composition may really crystallise or unmix.", "cell": "Number 6 of 6. One cell's values scatter about the glass's.", "atoms_in_the_cell": {"Mg": 6, "N": 12, "O": 50, "Si": 31}, "structure": {"method": "A learned potential's quench, last relaxed in r²SCAN+rVV10 by our DFT code.", "cubic_cell_side_angstrom": 10.677, "positions_angstrom": {"Mg": [[6.58, 0.06, 4.91], [4.63, 10.44, 0.76], [10.12, 1.79, 8.14], [5.36, 8.33, 3.55], [3.74, 2.66, 0.68], [9.83, 4.45, 7.49]], "N": [[0.22, 4.06, 3.07], [4.63, 6.79, 10.12], [0.6, 9.92, 0.01], [9.88, 7.77, 9.51], [8.44, 0.56, 5.46], [1.87, 7.62, 9.64], [0.87, 1.55, 1.7], [0.04, 0.1, 7.06], [4.58, 10.34, 4.14], [8.52, 2.77, 3.81], [2.37, 10.14, 8.5], [0.7, 5.65, 7.92]], "O": [[3.24, 9.04, 0.32], [2.23, 5.68, 3.67], [10.26, 10.02, 2.96], [6.21, 9.99, 7.63], [4.31, 1.37, 2.04], [3.25, 8.12, 4.02], [3.47, 5.53, 8.01], [2.89, 1.85, 7.45], [6.35, 2.03, 8.02], [3.46, 2.12, 4.7], [0.66, 7.79, 4.09], [6.42, 3.69, 2.42], [5.65, 8.52, 1.37], [6.8, 0.42, 10.11], [7.07, 4.39, 6.64], [8.33, 6.29, 5.55], [9.43, 1.19, 10.66], [7.24, 7.5, 9.95], [10.38, 7.85, 1.55], [0.77, 8.27, 7.35], [6.55, 5.98, 1.12], [3.69, 1.15, 10.07], [5.79, 4.58, 8.75], [2.56, 3.75, 1.9], [8.74, 7.98, 3.59], [8.45, 8.9, 6.92], [8.62, 9.56, 0.62], [8.82, 3.47, 1.28], [6.03, 1.74, 3.98], [7.4, 1.09, 1.83], [3.78, 4.2, 10.32], [9.75, 2.84, 6.39], [6.44, 6.45, 3.66], [4.75, 3.38, 6.51], [0.17, 1.46, 4.39], [6.44, 8.81, 5.21], [8.49, 5.95, 8.09], [0.48, 3.83, 0.32], [2.21, 4.02, 6.23], [1.13, 1.61, 9.52], [9.02, 5.52, 10.56], [6.4, 7.17, 7.17], [2.06, 10.48, 3.38], [2.38, 9.76, 5.88], [9.4, 3.38, 9.12], [4.51, 5.29, 2.63], [8.55, 5.39, 3.04], [2.61, 6.49, 1.29], [8.48, 0.51, 8.15], [2.34, 6.65, 5.98]], "Si": [[2.62, 1.09, 8.86], [2.15, 5.44, 7.07], [0.65, 0.58, 3.15], [1.34, 9.76, 7.14], [6.01, 7.29, 0.33], [9.31, 3.95, 2.83], [0.6, 7.2, 8.57], [0.94, 3.32, 1.83], [4.39, 5.24, 9.32], [0.37, 0.93, 0.18], [2.06, 7.04, 4.47], [6.91, 0.57, 8.46], [8.09, 0.41, 0.51], [3.04, 9.74, 4.43], [1.98, 9.29, 9.9], [8.59, 6.69, 9.57], [6.84, 8.7, 6.75], [5.98, 3.54, 7.52], [9.58, 4.0, 10.6], [4.45, 1.28, 3.65], [7.17, 2.33, 2.94], [6.09, 5.27, 2.47], [10.22, 8.41, 3.07], [8.08, 6.57, 3.99], [9.4, 1.93, 5.07], [2.95, 5.29, 2.31], [3.28, 2.81, 6.18], [7.44, 5.96, 6.86], [10.02, 8.76, 0.24], [3.14, 7.34, 0.03], [9.13, 10.4, 6.75]]}}, "density": {"method": "The volume that VASP's r²SCAN+rVV10 gave after the learned potential's quench.", "known_error": "It was 4% from the measured density (root mean square) in 45 oxide glasses and dense films.", "g_per_cm3": 2.71}, "thermal_conductivity": {"method": "Calculated by the harmonic theory of Allen and Feldman, in r²SCAN+rVV10 without spin, by our plane-wave PAW DFT code. That relaxed the cell's atoms again at its volume, to 0.003 eV/Å, and found its force constants by perturbation theory, at 500 eV and Γ. They were interpolated to 4×4×4 wavevectors, with the long-ranged forces of the Born charges. A mode's diffusivity sums its couplings to the others by the heat flux, and we gave that sum's delta function a Gaussian's standard deviation of 1.5 meV, which is four spacings of the lower half of the modes. The modes have Bose–Einstein statistics, and the structure is frozen at every temperature. Anharmonicity, the long free paths of sound waves, any electrons' heat and a film's interfaces are left out.", "known_error": "It usually reads low, and it failed its check on films. For about 55 bulk oxide glasses at room temperature, it gave a median 0.8 of the measured value, and 0.65 to 1.1 for eight in ten. About a quarter of those were measured as diffusivities, which we multiplied by our own heat capacities. For 19 oxide and nitride films the median was 0.8 too, but that range was 0.5 to 1.6, and it predicted the changes between one laboratory's films no better than assuming none. In–Zn and In–Ga–Zn oxides read 0.45 to 0.75, and no oxide of Hf or Zr could be checked. Other temperatures are nearly unchecked, and the cold values can be much lower still, as Si₃N₄'s was at 100 K.", "at_300_k_w_per_m_k": 1.11, "along_x_y_and_z_at_300_k_w_per_m_k": [1.0, 1.24, 1.1], "by_temperature_w_per_m_k": {"100 K": 0.489, "150 K": 0.73, "200 K": 0.9, "250 K": 1.02, "300 K": 1.11, "400 K": 1.24, "500 K": 1.31, "600 K": 1.36}}, "dielectric_response": {"method": "Perturbation theory in r²SCAN+rVV10 by our DFT code, on a shifted 2×2×2 mesh, with the ions' part from the harmonic modes at Γ. One soft mode can dominate that part in a cell.", "known_error": "These weren't themselves checked against measurements. In 356 oxide cells both constants were a median 2% above those of a method in VASP, whose static constant erred by about 25% against measured oxides. That one was 1.6 to 1.8 times too high for five of nine films with much La or Zr, and only 0.4 to 0.6 of the four highest measured constants, those of Nb₂O₅, SrTa₂O₆, LaLuO₃ and a bismuth borate.", "electronic_dielectric_constant": 2.69, "static_dielectric_constant": 6.03, "mean_born_charges_e": {"Mg": 2.08, "N": -2.04, "O": -1.76, "Si": 3.23}}, "run_times": ["r²SCAN+rVV10 relaxation, perturbation theory with a field and Allen–Feldman sums in our DFT code (99 atoms): 332 s on 16 vCPUs (AMD EPYC)."]}